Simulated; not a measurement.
{"formula": "AlF3", "space_group": "Cmcm", "property": "effective masses", "method": {"name": "r²SCAN without spin–orbit coupling or phonons, as the bare bands' conductivity masses, averaged over each edge's carriers at 300 K", "program": "The DFT code and BoltzTraP2 26.3.1", "known_error": "We have no test on bands as narrow as its holes', whose masses depend strongly on the functional, and whose real carriers often hop as small polarons, while in our tests the electrons' masses of 12 semiconductors were 8% off HSE06's."}, "notes": ["A carrier's mass is the harmonic mean over directions.", "The distance to the next band is the least at one k-point, among the states within 0.1 eV of the edge.", "The remaining notes are on the crystal's structure and ground state.", "A real form can lie above another if it is made at high pressure or temperature. DFT can also misrank two forms, as r²SCAN puts rutile above anatase, and hcp Co above bcc.", "The gap of a halide in r²SCAN is typically 25 to 35% too narrow, by our tests."], "structure": {"cell": {"a": 6.927, "b": 11.936, "c": 7.083}, "sites": [["Al", "4a", 0, 0, 0], ["Al", "8d", 0.25, 0.25, 0], ["F", "4c", 0, 0.0274, 0.25], ["F", "8f", 0, 0.2861, 0.0355], ["F", "8g", 0.2223, 0.7269, 0.25], ["F", "16h", 0.1841, 0.1051, 0.5313]], "relaxed_in": "r²SCAN", "starting_structure": "a measured one from the Crystallography Open Database"}, "values": {"electron_mass_mₑ": 0.59, "electron_masses_by_direction_mₑ": {"along a": 0.59, "along b": 0.59, "along c": 0.59}, "electron_density_of_states_mass_mₑ": 0.59, "effective_density_of_conduction_states_at_300_K_per_cm3": 1.1e+19, "conduction_bottom_at": "Γ", "distance_to_the_next_conduction_band_eV": 2.83, "hole_mass_mₑ": 5.0, "hole_masses_by_direction_mₑ": {"along c": 2.6, "along b": 7.3, "along a": 12}, "hole_density_of_states_mass_mₑ": 5.7, "effective_density_of_valence_states_at_300_K_per_cm3": 3.4e+20, "valence_top_at": "Γ", "distance_to_the_next_valence_band_eV": 0.01}, "ground_state": {"method": "r²SCAN", "program": "dft", "energy_above_hull_meV_per_atom": 8, "magnetic_order": "none"}, "notes_on_the_results": {"notes": ["The remaining notes are on the crystal's structure and ground state.", "The crystal lies 8 meV per atom above another structure of this formula, a measured one (COD 1000467) in space group R-3c."]}, "run_times": {"this_property": ["r²SCAN single point with band energies, 5 runs (24 atoms, 36 k-points): from 7 s (bands at 39 k-points) to 22 s (bands at 320 k-points) on 16 vCPUs (AMD EPYC), summing to 66 s.", "BoltzTraP2, band interpolation and Boltzmann transport (24 atoms, 9 bands, 473 irreducible k-points): 5 s on 4 vCPUs (AMD EPYC).", "Together these used 18 vCPU-minutes."]}}